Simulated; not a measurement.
{"formula": "HfTiO4", "space_group": "P2/c", "property": "Seebeck coefficient against doping and temperature", "of": {"carriers": "holes"}, "method": {"name": "Boltzmann equation at a constant relaxation time, on HSE06's bands with spin–orbit coupling, as our own script fitted them to its levels and r²SCAN's", "program": "The DFT code and BoltzTraP2 26.3.1"}, "notes": ["BoltzTraP2 interpolated the bands from 337 k-points that symmetry leaves distinct, and misses further points near the edges by about 1 meV.", "Each mass is that of one parabolic band with as many holes and the same conductivity or Seebeck coefficient.", "The values without an axis are for grains of all orientations side by side. In so low a symmetry the axes are the conductivity's principal ones, which are found anew at each doping and temperature.", "While one sign of carrier conducts, the coefficient depends on how the relaxation time changes with energy, and not on its length. The second set of values has scattering in proportion to the density of states, which in doped crystals missed measurements by more, nearly always falling short, and sometimes had the wrong sign.", "Doping only moves the Fermi level in the static crystal's bands, which is crude at 10²¹ per cm³. Phonon drag and polarons are left out, and whether the crystal can be so doped or so heated isn't calculated.", "The remaining notes are on the crystal's structure and ground state.", "In a wide-gap oxide of Ti, V, Nb, Ta, Mo or W, the gap in r²SCAN is typically 0 to 15% below the measured edge of absorption, by our tests."], "caution": "Some of these results are doubtful; see the notes after them.", "structure": {"cell": {"a": 4.884, "b": 5.163, "c": 5.021, "beta": 97}, "sites": [["Hf", "2e", 0, 0.2369, 0.25], ["Ti", "2f", 0.5, 0.6971, 0.25], ["O", "4g", 0.2377, 0.0764, 0.5902], ["O", "4g", 0.2544, 0.4355, 0.9944]], "relaxed_in": "r²SCAN", "starting_structure": "a calculated one from the Alexandria database"}, "values": {"net_doping_per_cm3": [1e+18, 1e+19, 1e+20, 1e+21], "seebeck_coefficient_microvolt_per_K": {"300 K": [659, 461, 271, 118], "600 K": [790, 592, 396, 218], "900 K": [861, 663, 466, 275]}, "seebeck_coefficient_with_scattering_by_density_of_states_microvolt_per_K": {"300 K": [561, 364, 183, 40], "600 K": [684, 486, 291, 118], "900 K": [763, 565, 368, 185]}, "seebeck_coefficient_by_axis_microvolt_per_K": {"best conducting": {"300 K": [664, 466, 273, 109], "600 K": [782, 584, 388, 208], "900 K": [855, 657, 460, 270]}, "second": {"300 K": [652, 455, 266, 117], "600 K": [780, 582, 386, 207], "900 K": [850, 652, 454, 265]}, "third": {"300 K": [662, 465, 276, 138], "600 K": [824, 626, 430, 253], "900 K": [887, 689, 491, 297]}}, "conductivity_over_relaxation_time_1e18_per_ohm_m_s": {"300 K": [0.012, 0.12, 1.2, 10], "600 K": [0.0093, 0.093, 0.92, 8.5], "900 K": [0.0078, 0.078, 0.78, 7.5]}, "conductivity_over_relaxation_time_by_axis_1e18_per_ohm_m_s": {"best conducting": {"300 K": [0.015, 0.15, 1.5, 13], "600 K": [0.011, 0.11, 1.1, 10], "900 K": [0.0093, 0.093, 0.92, 8.7]}, "second": {"300 K": [0.014, 0.14, 1.4, 12], "600 K": [0.011, 0.11, 1.0, 9.5], "900 K": [0.0084, 0.084, 0.84, 7.9]}, "third": {"300 K": [0.0065, 0.065, 0.64, 5.7], "600 K": [0.0059, 0.059, 0.59, 5.8], "900 K": [0.0057, 0.057, 0.57, 5.7]}}, "fermi_level_below_the_valence_band_top_eV": {"300 K": [-0.12, -0.06, 0.0, 0.09], "600 K": [-0.33, -0.21, -0.09, 0.05], "900 K": [-0.56, -0.38, -0.2, -0.01]}, "conductivity_mass_in_electron_masses": {"300 K": [2.3, 2.4, 2.4, 2.8], "600 K": [3.0, 3.0, 3.1, 3.3], "900 K": [3.6, 3.6, 3.6, 3.8]}, "seebeck_mass_in_electron_masses": {"300 K": [3.6, 3.6, 3.7, 4.4], "600 K": [5.0, 5.0, 5.0, 5.6], "900 K": [5.7, 5.8, 5.8, 6.0]}, "highest_power_factor_over_relaxation_time_1e10_W_per_m_K2_s": {"300 K": 14, "600 K": 40, "900 K": 56}, "doping_at_that_power_factor_per_cm3": {"300 K": 1e+21, "600 K": 1e+21, "900 K": 1e+21}, "seebeck_coefficient_at_that_power_factor_microvolt_per_K": {"300 K": 118, "600 K": 218, "900 K": 275}, "gap_of_these_bands_eV": 4.81}, "ground_state": {"method": "r²SCAN", "program": "dft", "energy_above_hull_meV_per_atom": 17, "magnetic_order": "none"}, "notes_on_the_results": {"notes": ["The bands are r²SCAN's, corrected by a fit to HSE06's own levels at 44 k-points. Near the edges the fit misses a point that is left out of it by about 6 meV, on average.", "The bands have a gap of 4.81 eV, against a gap of 3.53 eV in r²SCAN with spin–orbit coupling.", "Within 0.3 eV of their top, the valence bands have maxima at Γ (one valley), at Γ (one valley, 0.03 eV lower), at the zone-boundary point k = (0.5, 0, 0) (one valley, 0.14 eV lower), at Γ (one valley, 0.21 eV lower) and further off at other points. Here k is in the reciprocal axes of the conventional cell. Valleys with a barrier of under 15 meV between them count as one.", "The highest power factor is sought among the dopings of 10¹⁷ to 10²¹ per cm³ that give the coefficient the carriers' own sign, and leave the Fermi level within 0.5 eV of the gap. At 300, 600 and 900 K it is still rising at one of those limits."], "on_the_method": {"known_error": "In our only tests with gaps over 1 eV in r²SCAN, on three oxides and TiCoSb, whose gaps reach 2.2 eV, it fell short of all 14 measured coefficients, typically by a third."}}, "run_times": {"this_property": ["r²SCAN+SOC single point with band energies, 7 runs (12 atoms, 90 k-points): from 8 s (bands at 7 k-points) to 23 s (bands at 93 k-points) on 16 vCPUs (AMD EPYC), summing to 1.9 min.", "Gaussian-process model of a hybrid's correction to the bands, 3 runs: 2 to 3 s each on 4 vCPUs (AMD EPYC), summing to 7 s.", "HSE06+SOC single point with band energies, 2 runs (12 atoms, 36 k-points, light settings): 87 s (bands at 12 k-points) and 1.8 min (bands at 18 k-points) on 16 vCPUs (AMD EPYC).", "BoltzTraP2, band interpolation and Boltzmann transport (12 atoms, 14 bands, 337 irreducible k-points): 9 s on 4 vCPUs (AMD EPYC).", "BoltzTraP2, band interpolation and search for valleys (12 atoms, 14 bands, 337 irreducible k-points): 5 s on 4 vCPUs (AMD EPYC).", "Together these used 84 vCPU-minutes."]}}